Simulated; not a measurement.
{"formula": "PbAcO2F", "space_group": "P2_1/m", "property": "orbital make-up of the electronic states", "method": {"name": "r²SCAN, with Löwdin's projections of the states", "program": "our DFT code", "known_error": "In our tests on 61 crystals, our DFT code and VASP agreed within 0.05 eV on a centre and 1 point on a share nine times in ten, but another choice of orbitals often changes a share by 10 to 60% of itself, and typically moves a centre by 0.1 eV, or by 0.3 for an early metal's d and 0.7 for a metal's p."}, "notes": ["Our DFT code projects the states on free atoms' orbitals, made orthogonal by Löwdin's method, and our own script averages over energy, so counts and shares are approximate.", "A shell's centre is the mean energy of the middle 80% of its filled states, over all its element's atoms, and its marks are the means around their 10% and 90% points. Its count includes its share of the bonds, so a formally empty shell has one too.", "What a shell has below the lowest energy that is counted, as in the 2s bands of N, O and F, is left out, so its count can be short.", "Energies are from the valence-band top, and states are counted down to −12 eV, or −17 for Pb 6s. A shell may have gaps between its marks, so its centre is a mean and needn't be a level. Weight in a distant band can pull a mark far out, and the centre too.", "The shares of the highest filled and the lowest empty state are means over any states that are degenerate with them. Those within 0.3 eV can differ, since a flatter band nearby can outweigh that state.", "The rest of the states lies in shells that aren't named, such as most elements' outer s, or in no orbital, as between the atoms. At the lowest empty state it is so large that the named shells are a poor description. Most metals' empty p shells aren't projected on, so their neighbours' counts and shares take in part of that weight.", "The d shell of Ac is wide enough to take in part of the neighbours' states, so its weight in the filled states can be too high.", "The f shell of Ac is empty in the free atom, so its count is mixed in from other states, and its weight in the filled states depends much on the projection.", "r²SCAN puts the empty f levels of Ac too low, so their share of the lowest empty states can be too high.", "These states are calculated without spin–orbit coupling, which would split Pb 6p.", "The remaining notes are on the crystal's structure and ground state.", "The gap in r²SCAN is typically 20 to 30% too narrow, by our tests."], "structure": {"cell": {"a": 7.047, "b": 4.103, "c": 8.015, "beta": 111.72}, "sites": [["Pb", "2e", 0.2345, 0.25, 0.043], ["Ac", "2e", 0.7535, 0.25, 0.5531], ["O", "2e", 0.3846, 0.25, 0.3598], ["O", "2e", 0.8844, 0.25, 0.8843], ["F", "2e", 0.1393, 0.25, 0.5969]], "relaxed_in": "r²SCAN", "starting_structure": "a calculated one from the Alexandria database"}, "values": {"filled_shells": {"Pb 6s": {"electrons_per_atom": 1.7, "centre_eV": -5.85, "lower_mark_eV": -7.3, "upper_mark_eV": -0.7}, "Pb 6p": {"electrons_per_atom": 1.1, "centre_eV": -2.25, "lower_mark_eV": -3.6, "upper_mark_eV": -0.6}, "Ac 6d": {"electrons_per_atom": 1.0, "centre_eV": -3.09, "lower_mark_eV": -5.3, "upper_mark_eV": -1.3}, "Ac 5f": {"electrons_per_atom": 0.4, "centre_eV": -2.72, "lower_mark_eV": -5.7, "upper_mark_eV": -1.0}, "O 2p": {"electrons_per_atom": 4.8, "centre_eV": -1.93, "lower_mark_eV": -4.1, "upper_mark_eV": -0.9}, "F 2p": {"electrons_per_atom": 5.5, "centre_eV": -4.47, "lower_mark_eV": -4.9, "upper_mark_eV": -3.8}}, "shares_within_0.3_eV_of_the_valence_band_top_percent": {"O 2p": 60, "Pb 6s": 22, "Pb 6p": 11, "Ac 6d": 3, "Ac 5f": 1, "the rest": 2}, "shares_within_0.3_eV_of_the_conduction_band_bottom_percent": {"Pb 6p": 48, "Ac 6d": 13, "O 2p": 10, "Pb 6s": 6, "Ac 5f": 3, "F 2p": 2, "the rest": 19}, "shares_of_the_highest_filled_state_percent": {"O 2p": 62, "Pb 6s": 22, "Pb 6p": 10, "Ac 6d": 2, "Ac 5f": 1, "the rest": 2}, "shares_of_the_lowest_empty_state_percent": {"Pb 6p": 41, "O 2p": 10, "Ac 5f": 5, "Ac 6d": 1, "the rest": 43}}, "ground_state": {"method": "r²SCAN", "program": "our DFT code", "energy_above_hull_meV_per_atom": 72, "magnetic_order": "none"}, "run_times": {"this_property": ["Our DFT code, r²SCAN single point with density of states (10 atoms, 96 k-points, 1,008-point k-mesh for the density of states): 35 s on 16 vCPUs (Intel Xeon)."]}}